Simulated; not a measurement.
{"formula": "CoScTe", "space_group": "F-43m", "property": "lattice thermal conductivity", "of": {"temperature_K": 600}, "method": {"name": "the phonons' Boltzmann equation with three-phonon, four-phonon and isotope scattering, and wave-like tunnelling between branches, on forces from r²SCAN", "program": "The DFT code, phono3py 4.13 and FourPhonon 1.3, with our own scripts for the force constants", "known_error": "In our test of r²SCAN near 300 K on 44 crystals that are bonded in three dimensions, it lay typically 13% above single crystals' measured values and 50% above polycrystals', and one in ten was off by a factor of 2."}, "notes": ["The crystal is taken as perfectly ordered, and any mixing of its elements on one kind of site, as in a solid solution, would usually lower the conductivity, and greatly if their masses differ widely.", "The conductivity is a mean over directions, for the perfect lattice as it is at 0 K, whether or not that survives to this temperature.", "The force constants were fitted to the forces in 78 randomly displaced supercells, with Born charges found by perturbation theory with r²SCAN.", "The strongest bonds set the cubic forces' share, which says little of a loosely held atom.", "The carriers' medians are weighted by the heat that each mode carries, and that of the free path needn't be the product of the other two. These medians follow whichever modes still carry the heat, so more scattering can raise them.", "Branches are counted from the lowest at each wavevector.", "The phonons' mesh has 4,913 wavevectors, and a listed mode's share of the heat is that of all its equivalent wavevectors together. The modes nearest Γ also stand for the longer waves that the mesh misses, so their shares, and those of the lowest frequencies, depend on the mesh.", "Tunnelling between branches is in the conductivity, and is left out of the shares of the heat and of the medians.", "The grains' walls are taken to scatter every phonon.", "Wavevectors q are in the reciprocal axes of the conventional cell.", "The values leave out spin–orbit coupling.", "The remaining notes are on the crystal's structure and ground state.", "r²SCAN puts the magnetic metals Cr, Fe and Co too low in energy beside many of their compounds, so this crystal's energy above the hull may be too high."], "caution": "The crystal's structure or ground state is in some doubt; see the notes after the results.", "structure": {"cell": {"a": 6.019}, "sites": [["Co", "4a", 0, 0, 0], ["Sc", "4c", 0.25, 0.25, 0.25], ["Te", "4d", 0.75, 0.75, 0.75]], "relaxed_in": "r²SCAN", "starting_structure": "a calculated one from the Materials Project"}, "values": {"conductivity_W_per_m_K": 7.2, "isotopically_pure_conductivity_W_per_m_K": 7.3, "conductivity_in_100_nm_grains_W_per_m_K": 5.5, "frequency_below_which_heat_is_carried_in_100_nm_grains_cm-1": {"50%": 102, "90%": 151}, "percent_of_heat_by_the_lowest_three_branches_in_100_nm_grains": 91, "lattice_thermal_diffusivity_mm2_per_s": 3.2, "isochoric_heat_capacity_MJ_per_m3_K": 2.24, "heat_carriers": {"median_free_path_nm": 19, "median_speed_km_per_s": 2.9, "median_lifetime_ps": 6.4, "percent_of_heat_capacity_that_carries_half_the_heat": 3.4}, "frequency_below_which_heat_is_carried_cm-1": {"50%": 95, "90%": 145}, "percent_of_heat_by_frequency_cm-1": {"0 to 25": 5, "25 to 50": 15, "50 to 75": 12, "75 to 100": 22, "100 to 125": 26, "125 to 150": 11, "150 to 175": 1, "175 to 200": 2, "200 to 225": 2, "over 225": 3}, "percent_of_heat_by_branch": {"1": 26, "2": 32, "3": 35, "4": 1, "5": 1, "6": 2, "7 to 9": 3}, "modes_that_carry_the_most_heat": [{"branch": 3, "at": "q = (1/17, 1/17, 1/17)", "equivalent_wavevectors": 8, "frequency_cm-1": 30, "speed_km_per_s": 5.3, "lifetime_ps": 36, "percent_of_heat": 3.3}, {"branch": 3, "at": "q = (4/17, 2/17, 0)", "equivalent_wavevectors": 24, "frequency_cm-1": 79, "speed_km_per_s": 5.1, "lifetime_ps": 14, "percent_of_heat": 2.2}, {"branch": 3, "at": "q = (2/17, 0, 0)", "equivalent_wavevectors": 6, "frequency_cm-1": 38, "speed_km_per_s": 5.7, "lifetime_ps": 26, "percent_of_heat": 1.9}, {"branch": 3, "at": "q = (5/17, 3/17, 1/17)", "equivalent_wavevectors": 48, "frequency_cm-1": 101, "speed_km_per_s": 4.6, "lifetime_ps": 6.9, "percent_of_heat": 1.7}, {"branch": 3, "at": "q = (2/17, 2/17, 0)", "equivalent_wavevectors": 12, "frequency_cm-1": 50, "speed_km_per_s": 5.3, "lifetime_ps": 16, "percent_of_heat": 1.6}, {"branch": 3, "at": "q = (3/17, 1/17, 1/17)", "equivalent_wavevectors": 24, "frequency_cm-1": 60, "speed_km_per_s": 5.4, "lifetime_ps": 7.1, "percent_of_heat": 1.4}, {"branch": 2, "at": "q = (2/17, 0, 0)", "equivalent_wavevectors": 6, "frequency_cm-1": 20, "speed_km_per_s": 3.0, "lifetime_ps": 70, "percent_of_heat": 1.4}, {"branch": 1, "at": "q = (2/17, 0, 0)", "equivalent_wavevectors": 6, "frequency_cm-1": 20, "speed_km_per_s": 3.0, "lifetime_ps": 70, "percent_of_heat": 1.4}], "heat_capacity_weighted_anharmonic_linewidth_percent_of_frequency": 1.0, "cubic_forces_at_classical_thermal_displacements_percent_of_harmonic": 20, "four_phonon_percent_of_heat_carrying_phonons_scattering": 9, "tunnelling_percent_of_conductivity": 1}, "ground_state": {"method": "r²SCAN", "program": "dft", "energy_above_hull_meV_per_atom": 148, "magnetic_order": "none"}, "notes_on_the_results": {"notes": ["The conductivity would be 13% higher without four-phonon scattering, and 2% lower in the relaxation-time approximation.", "Our own correction for the longest sound waves, which phono3py's mesh samples poorly, gives 5% of the conductivity.", "By the fitted force constants, the lowest optical mode at Γ is 198 cm⁻¹, with 60% of its kinetic energy on Co and 38% on Te; and the lowest mode of the waves that double the cell, at X, is 114 cm⁻¹, moving the atoms mostly along the wavevector, with 74% of its kinetic energy on Te and 26% on Sc. A mode can be low because its atoms are heavy, so these shares needn't show which atom is held most loosely.", "A separate calculation of its harmonic spectrum, by frozen waves, found no imaginary mode at its own wavevectors.", "The remaining notes are on the crystal's structure and ground state.", "Without spin–orbit coupling, a narrow gap in r²SCAN of a compound of Sb, Te, Hg or Tl can be too wide as well as too narrow."]}, "run_times": {"this_property": ["Drawing of randomly displaced supercells: 1 s on 4 vCPUs (Intel Xeon).", "r²SCAN single point, 82 runs: from 13 s (21 atoms, 16 k-points) to 4.9 min (30 atoms, 48 k-points) on 4 vCPUs, summing to 44 min.", "r²SCAN DFPT permittivity and Born charges with their ground state (3 atoms, 432 k-points, further k-points of its own for the field's response): 6 s on 4 vCPUs (AMD EPYC).", "phono3py and FourPhonon, phonon Boltzmann transport with three-phonon scattering and randomly sampled four-phonon processes, after a fit of force constants to given forces (3 atoms, 4,913 three-phonon q-points): 89 s on 16 vCPUs (AMD EPYC).", "Together these used 3.3 vCPU-hours."]}}